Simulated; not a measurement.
{"step": "Ru(Me-amd)2(CO)2* → Ru(Me-amd)(CO)2* + Me-amd*", "covered_by": "O*, 12 in the cell, or 7.5 a nm²", "abbreviations": {"Me-amd": "N,N'-dimethylacetamidinate, C4H9N2"}, "face": "Ru(0001)", "about": "Part of a network of reactions for the thermal atomic layer deposition of Ru on itself. The slab was cut from the crystal at rev-vdW-DF2's lattice (a = 2.711, c = 4.276 Å), and is 6.4 Å thick, with its lowest 50% of atoms held. In rev-vdW-DF2's tests of this slab with Cl, CO and an adatom, a finer k-mesh than the energies' moved an energy of adsorption by up to 0.01 eV (0.5%), a wider cell (where the site was the same) by 0.01 eV (0.6%), and more held layers by 0.07 eV (3.3%), where the percentages are of those energies' mean size.", "method": "Plane-wave PAW DFT in our DFT code. rev-vdW-DF2 made the structures and vibrations, from starts that learned potentials proposed, and r²SCAN+rVV10, optB88-vdW and RPBE are single points on those structures. optB88-vdW is close kin to rev-vdW-DF2, so their agreement shows little. RPBE has no dispersion, so it binds large fragments too weakly, to the slab and to each other. A star marks what is adsorbed. Energies are electronic, with no zero-point energy unless they say so. PET-MAD ran with D3 dispersion. The slab is Ru100, with its lowest 50 atoms held, in a cell of 1.59 nm² by 27.5 Å, with a dipole correction. Its k-mesh is 2×2 shifted for structures and 3×3 shifted for energies, which are extrapolated from a Gaussian smearing of 0.2 eV. Each energy had a search for lower electronic states. rev-vdW-DF2's also tested for a magnet, and the other methods have spin only where it found one. In a bond or a structure the slab's atoms are marked (s) and the layer's (l), and z is from the slab's highest atom under the layer alone. Atoms count as bonded within 1.22 times the sum of their covalent radii plus 0.1 Å, and hollows of different stacking aren't told apart. Wavenumbers are with the slab held still, so by the reduced mass the stretch of a bond to one of its atoms is too low, by up to about half where that atom is much the lighter. The layer is held still too, so the stretch of a heavy atom's bond to one of its light atoms can be several times too low. The layer's copies are spectators, and whatever the equation names is added to them. Every structure has that same count, which stay whole on the slab but are arranged anew, and its energy is taken against the layer alone, as its own search arranged it, which needn't be the lowest way. What is added can squeeze the spectators into the rest of a small cell, which can cost more than on a wide face at this coverage. Only a metal atom that is added, bare or in a complex, may bond to spectators, and not if one of its ligands is their like. Any other bond to one counts as another species, and so as another step. Whether such a layer would form, or last at a process's temperature, isn't tested here. Each reactant and product is at its lowest found, in a cell of its own with the whole layer. But Ru(Me-amd)2(CO)2* was sought by landing the free molecule, so a lower form may lie behind a barrier. A path may pass through such a form, and the values still count from the given one.", "the_layer_alone_in_rev-vdW-DF2": {"copies_by_their_bonds": {"O to 3 Ru": 12}}, "search": "The learned potential PET-MAD began 32 scans, tried tops in 80 further arrangements of the spectators, and refined the lowest. A further search put DFT's top on the clean face among the spectators. Another search began from a low pose of Ru(Me-amd)2(CO)2* that DFT had relaxed. DFT tried only the lowest few paths, and a lower one may exist. Moves between sites, of the spectators too, are taken to be faster than the step.", "known_errors": ["Against 15 barriers of small molecules on Ru, Rh, Ir and NiAl, derived from measurements (three are those of functionals that match molecular beams, one of them RPBE), the mean absolute error was 0.41 eV (46% of the mean size) in rev-vdW-DF2, 0.50 (55%) in r²SCAN+rVV10, 0.35 (39%) in optB88-vdW and 0.16 (18%) in RPBE. On average rev-vdW-DF2 put the 7 from the gas 0.56 eV (77%) too low, the 5 splittings on the surface 0.29 eV (31%) too low and the 3 recombinations 0.28 eV (22%) too high. In rev-vdW-DF2, 29 differences between them of over 0.2 eV (0.87 on average) were 58% off, and 86% had the right sign. So rev-vdW-DF2 missed our pass mark (0.2 eV and 25%, with differences under 50% off and 85% right in sign). RPBE met it. Trends between faces are barely tested. No measured case had a halogen, a precursor or a large ligand, or was on Mo or a silicide.", "In all 26 whole reactions that were checked against tabulated enthalpies (of metal halides, carbonyls and RuO₄), all four methods put the way from the gaseous precursor to the film too far uphill, by a mean 1.6 to 1.9 eV a molecule (47% to 57% of the mean size). Their spread doesn't show this error, and how it's shared among the steps is unknown.", "That check is of clean faces. Among spectators only two values were checked, water's binding among O on Ru and CO's barrier to burning among O on Rh (with 0.44 of a layer, against the measured 0.5), and the mean absolute error was 0.18 eV (20% of the mean size) in rev-vdW-DF2, 0.33 (37%) in r²SCAN+rVV10, 0.18 (21%) in optB88-vdW and 0.27 (30%) in RPBE. These are too few for a pass.", "A lower arrangement may exist. A fragment that is no step's reactant has seldom had such a start.", "Of 161 random states and tops on covered faces, a search twice as long from another seed found one lower by over 0.1 eV for 29 (18%), by 1.12 eV at most, and only a higher one for 25. It found one for 1 of the 2 that had none.", "In 14 random cases with no spin in the narrower cells, VASP's r²SCAN+rVV10 gave the saddles' heights over their two ends within 0.008 eV of this program's on average (1.0% of their mean size), and 0.04 eV at worst."], "outcome": "The top is a saddle that was converged on DFT's forces, with a negative curvature along its mode. DFT relaxations from its two sides gave the structures before and after it. Those could stop at 0.05 eV/Å, so either may be a shelf and no true minimum.", "top_above_the_reactants_eV": {"covered": {"rev-vdW-DF2": 0.8, "r²SCAN+rVV10": 0.81, "optB88-vdW": 0.69, "RPBE": 0.46, "range": "0.35 eV, 51% of their mean size (0.12 eV without RPBE)"}, "clean": {"rev-vdW-DF2": 0.33, "r²SCAN+rVV10": 0.4, "optB88-vdW": 0.22, "RPBE": -0.04}}, "top_above_the_free_molecule_eV": {"covered": {"rev-vdW-DF2": -2.7, "r²SCAN+rVV10": -3.49, "optB88-vdW": -2.78, "RPBE": 1.35, "range": "4.84 eV, 188% of their mean size (0.79 eV without RPBE)", "signs": "differ, but only by RPBE's"}, "clean": {"rev-vdW-DF2": -4.39, "r²SCAN+rVV10": -5.13, "optB88-vdW": -4.39, "RPBE": -0.83}}, "rise_of_the_top_from_the_clean_face_eV": {"rev-vdW-DF2": 1.69, "r²SCAN+rVV10": 1.64, "optB88-vdW": 1.61, "RPBE": 2.18, "range": "0.57 eV, 32% of their mean size (0.08 eV without RPBE)", "signs": "agree"}, "entrance": "PET-MAD pressed the molecule through the layer onto the slab and lifted it off in several ways, and DFT relaxed only the highest point of the lowest one or two, with the height of its centre held and springs that keep its bonds from stretching far, which can raise it. A point whose layer then moved by over 0.8 Å is passed over, so the easiest way in may be lower. It lay 2.1 Å from the slab, and at -0.91 eV against the free molecule in rev-vdW-DF2. So no clear barrier over the gas was seen, but the potential may hide one further in.", "rates": {"about": "By transition-state theory, at kT/h over the highest in free energy of the top and the two sides, with no tunnelling, diffusion or count of equivalent paths. Where two fragments meet, a constant is per site, and is to be multiplied by both coverages. The adsorbate's atoms vibrate harmonically on a rigid slab, with imaginary modes and those under 50 cm⁻¹ raised to that, which understates the entropy of what is loosely bound. They leave out the layer's own vibrations and the entropy of its arrangements. The products apart have no energy here, so no rise to them is counted.", "°C": [200, 300, 400], "forward": {"rev-vdW-DF2_zero_point_change_to_the_top_eV": -0.04, "rev-vdW-DF2_prefactor_over_the_top_at_300_°C_per_s": "6.3e+13", "log10_rate_constant_per_s": {"rev-vdW-DF2": [5.7, 7.1, 8.2], "r²SCAN+rVV10": [5.5, 7.0, 8.1], "optB88-vdW": [6.9, 8.1, 9.0], "RPBE": [9.3, 10.2, 10.8], "range": [3.8, 3.2, 2.7], "range_without_RPBE": [1.4, 1.1, 0.9]}}, "from_the_gas": {"about": "Of an ideal gas that is trapped at every collision, and then either leaves or takes this step, on 15 sites a nm². It assumes a free way to where the path begins, which may be a ready hole in the layer, so the real chance may be orders of magnitude lower.", "collisions_per_site_and_s_at_10_Pa": [4500.0, 4100.0, 3700.0], "log10_chance_per_collision_if_the_way_in_is_free": {"rev-vdW-DF2": [0.0, 0.0, 0.0], "r²SCAN+rVV10": [0.0, 0.0, 0.0], "optB88-vdW": [0.0, 0.0, 0.0], "RPBE": [-27.2, -24.5, -22.6], "range": [27.2, 24.5, 22.6], "range_without_RPBE": [0.0, 0.0, 0.0]}}}, "in_rev-vdW-DF2": {"apart": {"Ru(Me-amd)2(CO)2*": "Ru to 2 Ru; N to 1 Ru (×3); H to 1 Ru; N to 2 Ru; C to 1 Ru"}, "along_the_path": {"before": {"eV_against_the_top_on_the_structures_mesh": -0.34, "parting_Ru1–N27_Å": 2.17, "bonded": "Ru to 2 Ru; N to 1 Ru (×3); H to 1 Ru; N to 2 Ru; C to 1 Ru"}, "top": {"eV_against_the_top_on_the_structures_mesh": 0.0, "parting_Ru1–N27_Å": 2.83, "bonded": "Ru to 3 Ru; N to 1 Ru (×4); C to 1 Ru"}, "after": {"eV_against_the_top_on_the_structures_mesh": -0.25, "parting_Ru1–N27_Å": 3.86, "bonded": "Ru to 3 Ru; N to 1 Ru (×3); N to 2 Ru; C to 1 Ru"}}, "at_the_top": {"bonds_to_the_slab_Å": {"Ru1–Ru(s)": [2.55, 2.75, 2.91], "N6–Ru(s)": [2.12], "N12–Ru(s)": [2.18], "N21–Ru(s)": [2.06], "N27–Ru(s)": [2.16], "C34–Ru(s)": [2.05]}, "own_bonds_Å": {"C2–N6": 1.47, "N6–C7": 1.31, "C7–C8": 1.5, "Ru1–N12": 2.06, "C7–N12": 1.41, "N12–C13": 1.49, "C17–N21": 1.47, "N21–C22": 1.33, "C22–C23": 1.51, "C22–N27": 1.35, "N27–C28": 1.47, "Ru1–C32": 1.88, "C32–O33": 1.17, "Ru1–C34": 1.99, "C34–O35": 1.19}, "bader_charge_e": -0.41, "bader_charges_e": {"Ru1": 0.63, "C2": 0.3, "N6": -1.1, "C7": 0.94, "C8": 0.02, "N12": -0.98, "C13": 0.28, "C17": 0.32, "N21": -1.09, "C22": 0.99, "C23": 0.01, "N27": -1.07, "C28": 0.32, "C32": 0.82, "O33": -1.12, "C34": 0.71, "O35": -1.1}, "work_function_eV": {"the_layer_alone": 6.06, "with_it": 4.65}, "wavenumbers_cm-1": "78i 41 51 63 78 98 101 109 125 132 138 142 150 153 185 210 215 228 235 237 254 257 263 273 295 298 348 352 372 377 387 389 436 447 448 455 459 480 483 508 520 543 547 613 614 787 810 931 948 992 1000 1005 1019 1065 1071 1077 1084 1091 1092 1093 1113 1121 1123 1237 1334 1348 1352 1360 1367 1390 1401 1405 1409 1410 1415 1426 1428 1432 1439 1443 1446 1452 1461 1465 1519 1734 1881 2888 2922 2928 2948 2956 2960 2962 2986 2997 2998 3001 3018 3020 3021 3061 3068 3086 3110", "to_the_nearest_spectators_Å": ["H30–O(l) 2.18", "H20–O(l) 2.28", "H16–O(l) 2.32"], "structure_Å": "Ru1 0.00 0.00 2.08; C2 -3.57 2.10 2.82; H3 -4.28 1.41 2.33; H4 -3.41 1.75 3.85; H5 -4.03 3.10 2.83; N6 -2.32 2.09 2.05; C7 -1.22 2.40 2.69; C8 -1.24 3.12 4.01; H9 -0.89 2.48 4.83; H10 -0.58 3.99 3.94; H11 -2.24 3.48 4.24; N12 0.03 2.06 2.13; C13 1.20 2.57 2.90; H14 2.12 2.19 2.44; H15 1.17 2.23 3.94; H16 1.23 3.67 2.86; C17 -3.57 -2.09 2.77; H18 -4.10 -1.28 2.24; H19 -3.25 -1.70 3.74; H20 -4.30 -2.91 2.91; N21 -2.41 -2.50 1.96; C22 -1.35 -2.94 2.63; C23 -1.54 -3.61 3.97; H24 -2.59 -3.88 4.11; H25 -0.94 -4.53 4.00; H26 -1.22 -2.98 4.81; N27 -0.11 -2.83 2.09; C28 0.98 -3.26 2.97; H29 0.83 -2.89 3.99; H30 1.93 -2.86 2.61; H31 1.07 -4.36 2.99; C32 -0.48 -0.32 3.87; O33 -0.76 -0.49 4.99; C34 1.95 -0.37 1.97; O35 2.80 -0.46 2.80; Ru(s) -1.16 -0.38 -0.16; Ru(s) 0.24 1.98 -0.04; Ru(s) 1.68 -0.38 -0.06; Ru(s) -2.48 1.94 -0.06; Ru(s) -2.45 -2.68 -0.09; Ru(s) 0.19 -2.73 -0.04; O(l) 2.90 -4.16 1.14; O(l) -5.06 -4.21 1.21; O(l) 0.23 4.97 1.22"}}, "notes": ["Where a top lies below the reactants or the products, the barrier is only the rise to the higher of those.", "In RPBE the reactant lies above the free molecule at this structure, so barriers and rates from that state mean little there."], "run_times": ["a search for a fragment's layers with the learned potential PET-MAD (137 atoms): 3,325 s on 16 vCPUs (AMD EPYC).", "anneals by molecular dynamics, and relaxations with a learned potential, and not DFT (112 atoms): 113 s on one shared H100.", "relaxations with a learned potential, and not DFT (112 atoms): 1 s on one shared H100.", "rev-vdW-DF2 relaxation of a slab in our DFT code, 4 runs (112 atoms): 83 to 99 s each on 16 vCPUs (AMD EPYC).", "rev-vdW-DF2 single point on a slab in our DFT code, with a search for lower electronic states, 3 runs (112 atoms): 66 to 700 s each on 16 vCPUs (AMD EPYC).", "a search for a fragment's poses with the learned potential PET-MAD (135 atoms): 962 s on 16 vCPUs (AMD EPYC).", "a search for a step's saddles with the learned potential PET-MAD, 4 runs (135 to 147 atoms): 455 to 5,145 s each on 16 vCPUs (AMD EPYC, Intel Xeon).", "a search for a fragment's poses among spectators with the learned potential PET-MAD (147 atoms): 2,146 s on 16 vCPUs (Intel Xeon).", "rev-vdW-DF2 search for a saddle and its ends in our DFT code, with the learned potential PET-MAD choosing the steps, 2 runs (147 atoms): 3,291 to 20,088 s each on 16 vCPUs (Intel Xeon).", "r²SCAN+rVV10 single point on a slab in our DFT code, with a search for lower electronic states, 2 runs (112 to 147 atoms): 411 to 549 s each on 16 vCPUs (AMD EPYC).", "optB88-vdW single point on a slab in our DFT code, with a search for lower electronic states, 2 runs (112 to 147 atoms): 93 to 148 s each on 16 vCPUs (AMD EPYC).", "RPBE single point on a slab in our DFT code, with a search for lower electronic states, 2 runs (112 to 147 atoms): 111 to 179 s each on 16 vCPUs (AMD EPYC, Intel Xeon).", "a run of our DFT code that needed more memory (147 atoms): 706 s on 16 vCPUs (AMD EPYC).", "rev-vdW-DF2 single point on a slab in our DFT code, with a search for lower electronic states (147 atoms): 1,018 s on 32 vCPUs (Intel Xeon).", "rev-vdW-DF2 force constants of an adsorbate by finite differences in our DFT code, 6 runs (147 atoms): 1,512 to 2,502 s each on 16 vCPUs (AMD EPYC, Intel Xeon)."]}